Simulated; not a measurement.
{"material": "amorphous SiO₂/largely crystalline HfO₂ with an oxide layer of 50% Ge and 50% Mo", "family": "dipole layers between amorphous silica and largely crystalline hafnia", "design": {"dopant": "Mo", "codopant": "Ge", "share": 50}, "added_cations_1e14_per_cm2": {"Ge": 3.63, "Mo": 3.63}, "method": "Learned potentials made this structure. NEP89 quenched the two films, and PET-MAD relaxed them, and then, with every mass set to 25 u, melted the middle of the stack at 5000 K, held it at 3200 K for 4.5 ps, cooled it to 1400 K in 9 ps and then to 100 K, and relaxed it. r²SCAN at 500 eV (PAW, Γ point, dipole correction) then relaxed it for up to 12 steps, towards 0.12 eV/Å. Atoms tagged 0 stayed where the potentials put them, and those tagged 2 moved as one body. The undoped stacks' and crystalline oxides' values were calculated beforehand in the DFT code, with the same PAW files. A threshold shift is the vacuum step of a blank, which is the same stack with a layer of HfO₂, less this stack's.", "check_against_measurements": "This method missed its check: for six elements, differences between mean shifts were 0.32 V off, where 0.25 was allowed and predicting no change gives 0.44. That supports a large change's direction, and not its size. The other quantities are unchecked. No measured shift was compared for Ge. No measured shift was compared for Mo.", "limits": "There is no silicon channel, gate metal or fixed charge, and the layer was put at the interface by hand. The potentials have no explicit long-range electrostatics. PET-MAD's energies favour large dipoles more than r²SCAN's do, so it probably exaggerates differences between layers. The slab's free faces can set its gap. The melt's height is fixed by an assumed volume for each oxide, which the added thickness mostly repeats.", "note": "This is one small glass. Its step scatters from glass to glass by 0.6 to 1.2 V, depending on the layer, so only the mean of many is a prediction. A state's shares are as the DFT code divides it among the atoms, and another division would give other shares.", "zero_of_the_shifts": "The blank only adds HfO₂ to HfO₂, which should shift nothing, yet its vacuum step lies 0.26 ± 0.05 V from that of the stack with no layer, for an unknown cause. So the zero of these shifts is unsure by about that much, and those from the blank were mostly more negative than the measured ones.", "threshold_shift_of_all_cells_V": {"mean": -0.362, "standard_error": 0.067, "cells": 127, "mean_from_the_stack_with_no_layer": -0.097}, "r2SCAN": {"vacuum_step_hafnia_less_silica_eV": -1.917, "slab_gap_eV": 2.436, "highest_filled_state_shares": {"O": 0.95, "Si": 0.0, "Hf": 0.04, "Mo": 0.0, "Ge": 0.0}, "lowest_empty_state_shares": {"O": 0.4, "Si": 0.0, "Hf": 0.04, "Mo": 0.56, "Ge": 0.0}, "threshold_shift_V": 0.534, "largest_force_left_eV_per_angstrom": 0.073, "dopants": {"Ge": {"effective_coordination_number": 3.98, "oxygen_bond_angstrom": 1.748, "share_of_its_oxygens_on_Si": 0.23, "share_of_its_oxygens_on_Hf": 0.31}, "Mo": {"effective_coordination_number": 4.39, "oxygen_bond_angstrom": 1.827, "share_of_its_oxygens_on_Si": 0.05, "share_of_its_oxygens_on_Hf": 0.58}}, "Si_O_Si_bridges": 46, "oxygens_on_one_Si": 4, "O_O_bonds": 0}, "structure_from_the_learned_potentials": {"cell_angstrom": [10.5, 10.5, 30.0], "elements": "O O O O O O O O Si O Si O O O Si O Si O O Si O Si O O Si Si Si O O O Si O O O Si O Si O O O Si O O O O O O O O Si Si Si Si O Si O O O O Si O O Si O Si O Si O O O Si Si Hf O O Hf Hf O O O O Hf O O O O O Hf O Hf O O O O Hf O O Hf O Hf O Hf O O O O O O Hf O O O O Hf Hf Hf O Hf O O Hf O O O Hf O Hf O O O Hf Hf O O Hf O Hf O O O Hf O Hf O Mo O O O O O Mo O O O O O O O O O O O O Ge O Ge Ge Mo O O Ge Mo", "tags": "0010101011011011001010000001111001010101011010001010001011110011101010112121222212122121111211212112121222112222121121221121221221221121111212111111111111111111111111111111", "positions_angstrom": [[5.346, 7.885, 5.529], [6.791, 5.822, 5.93], [8.579, 10.251, 10.222], [0.037, 2.566, 6.745], [6.213, 6.366, 11.934], [3.437, 4.273, 8.164], [7.849, 1.769, 13.32], [1.665, 0.792, 5.777], [3.63, 9.02, 11.163], [5.883, 0.278, 9.925], [1.586, 2.216, 6.539], [7.271, 4.94, 9.941], [0.026, 8.777, 10.678], [2.336, 8.826, 7.275], [7.43, 0.688, 9.603], [1.776, 3.096, 10.112], [7.77, 0.373, 6.378], [4.191, 5.452, 5.905], [6.758, 3.887, 12.316], [1.474, 7.513, 7.752], [5.46, 1.668, 12.061], [8.383, 5.905, 6.199], [7.542, 0.557, 7.973], [5.347, 9.317, 7.725], [9.937, 8.491, 5.989], [5.214, 8.133, 8.84], [2.143, 9.734, 5.914], [8.739, 5.581, 12.007], [4.884, 8.618, 12.084], [3.88, 8.409, 9.682], [9.854, 10.143, 11.214], [5.153, 6.782, 7.925], [8.458, 3.424, 8.064], [10.442, 3.611, 11.809], [2.932, 2.97, 8.979], [3.511, 0.138, 11.065], [5.375, 6.476, 6.328], [8.841, 7.559, 14.131], [8.534, 5.994, 7.824], [2.304, 8.312, 11.703], [9.028, 3.075, 6.566], [7.45, 8.683, 12.235], [9.913, 4.974, 9.717], [8.937, 9.77, 6.078], [0.709, 6.269, 11.59], [9.098, 7.178, 5.452], [3.725, 9.862, 5.473], [1.899, 6.135, 6.972], [7.595, 2.039, 10.575], [8.52, 4.809, 8.934], [6.239, 7.928, 11.547], [2.922, 4.879, 6.733], [5.168, 9.394, 6.097], [10.449, 7.977, 7.443], [8.376, 8.988, 13.505], [0.84, 8.941, 5.21], [6.41, 8.018, 9.922], [0.252, 1.006, 11.037], [9.546, 9.906, 12.805], [0.968, 2.431, 11.353], [6.382, 10.398, 5.664], [2.355, 1.893, 7.925], [1.137, 7.626, 10.817], [4.22, 2.347, 9.758], [6.954, 2.312, 12.08], [8.192, 1.866, 5.87], [4.738, 1.141, 10.707], [2.261, 3.598, 5.941], [1.583, 7.198, 9.323], [8.988, 4.465, 5.714], [10.122, 5.116, 11.318], [7.231, 5.2, 11.549], [3.932, 2.389, 24.365], [3.306, 9.348, 15.802], [2.644, 4.142, 24.735], [5.597, 7.49, 19.198], [1.267, 4.141, 23.265], [0.145, 9.391, 22.969], [7.925, 5.884, 22.774], [7.919, 9.386, 22.774], [6.521, 2.263, 18.907], [3.929, 9.389, 24.366], [8.263, 8.274, 16.69], [5.398, 5.89, 22.967], [5.083, 7.639, 24.786], [9.973, 5.95, 20.22], [2.671, 9.389, 22.782], [8.031, 5.752, 20.597], [4.047, 0.753, 20.422], [0.436, 4.206, 19.28], [0.252, 6.687, 15.693], [7.889, 7.638, 24.727], [4.022, 4.17, 21.095], [4.057, 9.167, 18.709], [1.266, 7.642, 23.267], [0.345, 2.16, 18.781], [2.638, 0.639, 24.737], [5.347, 0.589, 18.797], [4.27, 7.757, 20.876], [3.935, 5.889, 24.363], [10.138, 2.994, 14.454], [6.518, 4.141, 23.26], [6.657, 0.669, 21.128], [10.33, 7.642, 24.79], [5.085, 4.14, 24.788], [2.641, 7.642, 24.738], [1.662, 7.592, 21.13], [1.825, 7.93, 17.547], [9.178, 9.389, 24.358], [2.675, 5.893, 22.782], [0.147, 2.392, 22.969], [5.394, 9.391, 22.97], [9.746, 8.751, 20.156], [9.18, 2.39, 24.359], [7.437, 4.168, 17.546], [1.968, 2.138, 17.367], [5.081, 0.64, 24.79], [2.994, 2.58, 20.733], [7.888, 0.642, 24.723], [10.328, 0.64, 24.787], [3.02, 9.414, 20.74], [8.972, 10.37, 18.113], [7.891, 4.143, 24.736], [9.101, 0.844, 20.622], [6.511, 0.641, 23.258], [7.921, 2.398, 22.775], [0.116, 0.3, 19.432], [0.15, 5.892, 22.974], [10.332, 4.139, 24.789], [1.507, 0.664, 21.062], [1.264, 0.641, 23.265], [9.179, 5.888, 24.361], [8.77, 3.835, 19.285], [0.74, 4.126, 17.134], [6.514, 7.641, 23.257], [7.042, 5.977, 18.899], [3.185, 5.942, 20.633], [6.466, 0.197, 16.961], [6.529, 9.418, 19.23], [2.673, 2.387, 22.783], [7.937, 9.529, 20.662], [5.395, 2.391, 22.969], [7.699, 2.362, 20.55], [3.652, 0.968, 17.707], [4.667, 5.896, 16.483], [1.307, 3.917, 21.084], [1.529, 9.295, 19.391], [5.428, 7.405, 17.084], [2.585, 3.283, 18.9], [2.85, 5.767, 16.576], [0.573, 7.508, 19.285], [1.656, 5.93, 19.188], [8.238, 5.521, 16.352], [9.282, 0.742, 15.726], [7.054, 7.579, 21.001], [5.508, 4.403, 17.074], [1.642, 4.718, 14.329], [1.905, 2.264, 12.676], [4.28, 6.048, 18.989], [1.227, 0.198, 17.367], [2.274, 2.29, 15.45], [6.961, 4.138, 21.184], [7.6, 9.76, 14.689], [1.272, 5.314, 15.933], [4.989, 5.92, 14.838], [1.369, 2.99, 14.165], [9.018, 6.934, 15.757], [8.058, 10.09, 16.555], [9.95, 7.194, 18.066], [7.766, 2.879, 16.093], [8.687, 2.15, 14.817], [2.689, 9.479, 17.352]]}, "structure_after_r2SCAN": {"cell_angstrom": [10.5, 10.5, 30.0], "elements": "O O O O O O O O Si O Si O O O Si O Si O O Si O Si O O Si Si Si O O O Si O O O Si O Si O O O Si O O O O O O O O Si Si Si Si O Si O O O O Si O O Si O Si O Si O O O Si Si Hf O O Hf Hf O O O O Hf O O O O O Hf O Hf O O O O Hf O O Hf O Hf O Hf O O O O O O Hf O O O O Hf Hf Hf O Hf O O Hf O O O Hf O Hf O O O Hf Hf O O Hf O Hf O O O Hf O Hf O Mo O O O O O Mo O O O O O O O O O O O O Ge O Ge Ge Mo O O Ge Mo", "tags": "0010101011011011001010000001111001010101011010001010001011110011101010112121222212122121111211212112121222112222121121221121221221221121111212111111111111111111111111111111", "positions_angstrom": [[5.346, 7.885, 5.529], [6.791, 5.822, 5.93], [8.558, 10.25, 10.219], [0.037, 2.566, 6.745], [6.114, 6.346, 11.841], [3.437, 4.273, 8.164], [7.987, 1.874, 13.271], [1.665, 0.792, 5.777], [3.66, 9.022, 11.18], [5.87, 0.299, 9.909], [1.586, 2.216, 6.539], [7.248, 4.916, 9.913], [0.174, 8.939, 10.529], [2.336, 8.826, 7.275], [7.417, 0.695, 9.591], [1.745, 3.176, 10.059], [7.77, 0.373, 6.378], [4.191, 5.452, 5.905], [6.677, 3.877, 12.28], [1.474, 7.513, 7.752], [5.512, 1.61, 12.086], [8.383, 5.905, 6.199], [7.542, 0.557, 7.973], [5.347, 9.317, 7.725], [9.937, 8.491, 5.989], [5.214, 8.133, 8.84], [2.143, 9.734, 5.914], [8.654, 5.572, 12.009], [4.949, 8.673, 12.078], [3.895, 8.405, 9.701], [9.894, 10.216, 11.124], [5.153, 6.782, 7.925], [8.458, 3.424, 8.064], [10.486, 3.72, 11.84], [2.932, 2.97, 8.979], [3.514, 0.134, 11.086], [5.375, 6.476, 6.328], [9.194, 7.537, 14.028], [8.534, 5.994, 7.824], [2.347, 8.282, 11.717], [9.028, 3.075, 6.566], [7.535, 8.525, 12.258], [9.891, 5.0, 9.738], [8.937, 9.77, 6.078], [0.58, 6.415, 11.598], [9.098, 7.178, 5.452], [3.725, 9.862, 5.473], [1.899, 6.135, 6.972], [7.597, 2.049, 10.556], [8.52, 4.809, 8.934], [6.264, 7.917, 11.529], [2.922, 4.879, 6.733], [5.168, 9.394, 6.097], [10.449, 7.977, 7.443], [8.55, 8.907, 13.432], [0.84, 8.941, 5.21], [6.431, 8.057, 9.908], [0.192, 1.137, 10.978], [9.623, 9.897, 12.7], [0.958, 2.528, 11.31], [6.382, 10.398, 5.664], [2.355, 1.893, 7.925], [1.157, 7.691, 10.787], [4.19, 2.355, 9.814], [6.978, 2.318, 12.066], [8.192, 1.866, 5.87], [4.739, 1.138, 10.732], [2.261, 3.598, 5.941], [1.603, 7.179, 9.321], [8.988, 4.465, 5.714], [10.07, 5.196, 11.332], [7.159, 5.187, 11.512], [4.482, 2.502, 24.279], [3.855, 9.431, 15.726], [3.193, 4.255, 24.649], [6.131, 7.608, 19.117], [1.816, 4.254, 23.179], [0.694, 9.504, 22.883], [8.474, 5.997, 22.689], [8.468, 9.499, 22.688], [7.011, 2.39, 18.838], [4.478, 9.502, 24.28], [8.841, 8.35, 16.617], [5.947, 6.003, 22.881], [5.632, 7.752, 24.7], [10.513, 6.043, 20.135], [3.22, 9.502, 22.697], [8.575, 5.852, 20.51], [4.584, 0.879, 20.328], [0.98, 4.317, 19.18], [0.746, 6.829, 15.588], [8.438, 7.751, 24.641], [4.554, 4.292, 20.993], [4.568, 9.302, 18.632], [1.815, 7.755, 23.181], [0.862, 2.267, 18.636], [3.187, 0.752, 24.651], [5.864, 0.697, 18.673], [4.801, 7.9, 20.796], [4.484, 6.002, 24.277], [10.37, 3.17, 14.457], [7.067, 4.254, 23.174], [7.197, 0.78, 21.059], [10.879, 7.755, 24.704], [5.634, 4.253, 24.702], [3.19, 7.755, 24.652], [2.189, 7.714, 21.042], [2.371, 8.007, 17.474], [9.727, 9.502, 24.272], [3.224, 6.006, 22.696], [0.696, 2.504, 22.883], [5.943, 9.504, 22.884], [10.254, 8.879, 20.012], [9.729, 2.503, 24.273], [7.912, 4.27, 17.498], [2.478, 2.236, 17.251], [5.63, 0.754, 24.704], [3.526, 2.702, 20.64], [8.437, 0.755, 24.637], [10.877, 0.753, 24.701], [3.535, 9.561, 20.645], [9.508, 10.52, 17.917], [8.44, 4.256, 24.65], [9.614, 0.951, 20.474], [7.06, 0.754, 23.172], [8.47, 2.511, 22.689], [0.618, 0.406, 19.282], [0.699, 6.005, 22.888], [10.881, 4.252, 24.703], [2.039, 0.772, 20.96], [1.813, 0.754, 23.179], [9.728, 6.001, 24.275], [9.296, 3.934, 19.218], [1.315, 4.305, 17.051], [7.063, 7.754, 23.171], [7.567, 6.082, 18.827], [3.728, 6.072, 20.555], [6.933, 0.293, 16.878], [7.059, 9.54, 19.148], [3.222, 2.5, 22.697], [8.46, 9.636, 20.584], [5.944, 2.504, 22.884], [8.215, 2.475, 20.458], [4.165, 1.082, 17.581], [5.239, 6.098, 16.32], [1.834, 4.02, 20.996], [2.049, 9.409, 19.282], [5.961, 7.588, 17.019], [3.083, 3.379, 18.814], [3.418, 5.947, 16.274], [1.126, 7.616, 19.184], [2.207, 6.051, 19.105], [8.785, 5.568, 16.303], [9.587, 0.784, 15.438], [7.599, 7.688, 20.915], [6.007, 4.594, 16.963], [1.996, 4.773, 14.202], [1.954, 2.293, 12.58], [4.809, 6.183, 18.91], [1.754, 0.29, 17.248], [2.543, 2.332, 15.312], [7.493, 4.251, 21.103], [7.841, 9.664, 14.662], [1.788, 5.46, 15.798], [5.716, 6.159, 14.716], [1.585, 3.072, 14.087], [9.504, 6.996, 15.659], [8.505, 10.151, 16.422], [10.504, 7.266, 17.987], [8.102, 2.941, 16.063], [8.926, 2.264, 14.704], [3.213, 9.574, 17.259]]}, "run_times": ["melt and quench of 2 cells with the learned potential PET-MAD, 64 runs (172 atoms): 2,213 to 8,244 s each on 4 vCPUs (AMD EPYC, Intel Xeon).", "r²SCAN relaxation, 128 runs (172 atoms): 115 to 1,035 s each on 16 vCPUs (AMD EPYC, Intel Xeon).", "HSE06 single point, 4 runs (172 atoms): 483 to 725 s each on 16 vCPUs (AMD EPYC, Intel Xeon)."]}